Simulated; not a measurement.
{"reaction": "[Ru(C₂H₄NO₂)(H₂O)₄]⁺ + C₂H₄NO₂⁻ ⇌ [Ru(C₂H₄NO₂)₂(H₂O)₂] + 2 H₂O", "what": "Binding of C₂H₄NO₂⁻, to give Ru(II) with 2 × glycinate, at a net charge of 0", "ligand": {"name": "glycinate", "as_a_neutral_molecule": "C₂H₅NO₂", "SMILES_without_its_movable_protons,_and_with_its_donors_numbered": "[NH2:1]CC([O-:2])=[O:3]"}, "about": "An equilibrium in water at 25 °C and infinite dilution, of the sort that decides what wet etches, cleans and polishes dissolve and keep in solution. A complex here has one central atom, and is given in its lowest form found, with whatever number of bound waters that has. Ions and ligands are crossed to fill series, so many of these species would really precipitate, polymerise or react further, or form too slowly to be seen, and none of that is considered.", "series": ["Binding of C₂H₄NO₂⁻, to give M(II) with 2 × glycinate, at a net charge of 0", "Binding of L, with a charge of −1, to give Ru(II) with 2 × L, at a net charge of 0", "Binding of C₂H₄NO₂⁻, to give Ru(II) with n × glycinate, at a net charge of +2 − n"], "method": {"solvent": "There are two models of the water, both inside a continuum. The fuller one gives each solute 12 explicit outer waters, beyond any that are bound to its centre. The other has no outer waters. The continuum has no hydrogen bonds, and hydrates small or highly charged ions too weakly, so without outer waters a reaction that neutralises charge is often too favourable by many powers of ten.", "structures": "The learned potential OrbMol-v2, with a cheap continuum and corrections from DFT, searched the number of bound waters, the donors, the protons' places, the shape and the conformation. The lowest forms were then relaxed in B3LYP-D4 by PySCF, in C-PCM water with SMD's radii, with def2-SVP on H to F, def2-TZVP on heavier atoms (less the main groups' f functions), and diffuse functions on N, chalcogens and halogens. They were ranked by their free energy in ωB97M-V, the main method, less 8 kJ/mol for each bound water, which is our estimate of its gain from outer waters. The lowest was given outer waters, as were any close second and any likely form with one or two more bound waters, which may last only among outer ones. The lowest of those was then taken, by that method and the potential's vibrations, or by DFT's own where those were in doubt. It's used in every method. The model with no outer waters uses the form from which that cluster was begun, which needn't be its own lowest. Except under its clusters, a species is described below as it is with no outer waters.", "outer_waters": "The learned potential searched about 250 arrangements of the outer waters on that form, and B3LYP-D4 relaxed the whole of the likeliest cluster in which the solute keeps its protons and ligands. Its vibrations are from one-sided differences of DFT's forces, less the potential's estimate of their anharmonic error. A solute X has the chemical potential of X(H₂O)₁₂, less that of (H₂O)₁₂ at a twelfth of the liquid's concentration. One minimum so stands for the liquid's many arrangements. Bound waters may come off as it relaxes, which leaves more than 12 outer ones, and those further ones are subtracted at water's own chemical potential. The solute's conformation isn't searched again among the waters, so it may keep an inner hydrogen bond that they would really open. A free ligand, or an ion with only water's ligands, usually has the mean of two or three independent searches. Any CCSD(T) value with outer waters is ωB97M-V's, plus what CCSD(T) changes in the reaction without them, in which each proton is for this counted as H₃O⁺ less H₂O. There is none if a species has another form among the waters.", "free_energies": "All methods share the terms for nuclear motion: a rigid rotor with B3LYP-D4's unscaled harmonic vibrations, from differences of its forces, with Grimme's free-rotor entropy for modes under about 100 cm⁻¹. Small imaginary wavenumbers, which waters' nearly free turns often give, count as real. The terms include the spin's multiplicity and the symmetry number, which for a complex and its clusters is that of its donors on the nearest ideal polyhedron, halved if it's chiral and its ligand isn't. A linear complex has the whole molecule's, if that is larger. Other forms, conformers and orbital degeneracy aren't counted. Solutes are at 1 mol/L, and water is the pure liquid.", "energies": "Final energies are single points by PySCF, in the def2-TZVPD basis with density fitting, in SMD's continuum of water at 25 °C, with SMD18's radii for Br and I and at least 2 Å for each metal. Elements past Kr have def2's scalar-relativistic core potentials, and there is no other relativity, no spin–orbit coupling and no counterpoise correction. The second continuum is C-PCM, with 1.2 times the van der Waals radii (1.32 Å for H, and at least 2.4 Å for metals) and no surface tensions. The values in a vacuum are on the same structures. There most ions with two or more negative charges don't bind their last electrons, which only the basis holds in. CCSD(T) is a composite estimate of its basis limit in a vacuum, with ωB97M-V's solvation energy added: Hartree–Fock in quadruple zeta, MP2's correlation extrapolated from triple and quadruple zeta (both by PySCF), and Psi4's DLPNO-CCSD(T) less its local MP2 in triple zeta, with its normal cut-offs, but for a tight one on pairs and looser ones on triples. The bases are jun-cc-pV(n+d)Z for H, B to F and Al to Cl, cc-pwCVnZ for the d block, and aug-cc-pwCVnZ less its highest diffuse shell for the heavier p block, with core potentials from Cu on. The d block's outer cores and the heavier p block's d shells are correlated, and other cores are frozen. On 14 small reactions of ours, the local approximation was 0.014 eV (0.6% of their mean size) from canonical CCSD(T) on average, and at most 0.04 eV (3%), and bound every complex a little too weakly. ", "water": "With outer waters, a water molecule's chemical potential is the step from (H₂O)₁₂ to (H₂O)₁₃, by the means of about 16 searches of each. Without them, it's that of one molecule in the continuum, at 55.34 mol/L.", "properties": "Charges, spins and Wiberg's bond orders are of ωB97M-V's orbitals in SMD, in intrinsic atomic orbitals that are built on the free atoms' Hartree–Fock orbitals. The frontier levels are that calculation's too, where the lowest empty one is often a diffuse state, and the dipole is about the centre of mass.", "tests": "Of 464 species that were searched again with twice the starts, 13 came out over 14 kJ/mol lower with outer waters, which is 2.5 powers of ten in a constant, and 13 as much higher. The largest fall was 25 kJ/mol. Of 925 searches of outer waters on ions that had several, 1 ended over 25 kJ/mol above their middle one, or the lower of two. Such a stray is left out, but wouldn't be noticed in a complex with a ligand, which nearly always has only one. In 189 reactions with no outer waters, ωB97M-V/def2-QZVPPD was 2.9 kJ/mol from the main method on average (4.2% of their free energies' mean size). In 189 reactions with no outer waters, ωB97M-V by Psi4 was 0.9 kJ/mol from the main method on average (1.3% of their free energies' mean size).", "runs": "The runs below include those on rival forms, whose warnings needn't apply to the forms that are used."}, "results": [{"model": "with 12 outer waters", "equation": "[Ru(C₂H₄NO₂)(H₂O)₄]⁺ + C₂H₄NO₂⁻ ⇌ [Ru(C₂H₄NO₂)₂(H₂O)₂] + 2 H₂O", "known_error": "Against 553 binding constants that were measured, or follow from measured constants, ωB97M-V's values with 12 outer waters were 2.5 powers of ten off on average (50% of their mean size), with a mean error of +1.8. The other methods' average misses were: PBE0-D3(BJ) 3.3, r²SCAN-D4 2.9, CCSD(T) 2.5 (on 131). Between like-charged cases that differ only in the ion or the ligand, the 2741 changes were off by 67% of their measured mean size, and 92% of the 1754 of a power of ten or more had the right sign. Within one oxidation state, the 2708 changes were off by 67% of their measured mean size, and 92% of the 1736 of a power of ten or more had the right sign. The check of ωB97M-V, whose marks were 2 powers of ten, 50% and 85%, was missed. For the 172 with a ligand that we class, like this one, as binding by two donors, the mean error was +2.3, with a standard deviation of 1.8. For the 47 with this case's charges, the mean error was +0.0, with a standard deviation of 2.1. For the 20 with this ligand, the mean error was +0.5, with a standard deviation of 1.9. Too few have this ion to give an error for those.", "scatter": "Independent searches of one solute's outer waters scatter by about 6 kJ/mol, which here is a standard deviation of about 1.5 in the value.", "log₁₀ K of binding": {"ωB97M-V": 11.5, "PBE0-D3(BJ)": 12.6, "r²SCAN-D4": 12.3, "CCSD(T)": 13.0}, "agreement": "The 4 methods agree in sign, and span 1.5, or 13% of ωB97M-V's value. They share the structures and the model of the water, whose errors aren't in that spread."}, {"model": "with no outer waters", "equation": "[Ru(C₂H₄NO₂)(H₂O)₄]⁺ + C₂H₄NO₂⁻ ⇌ [Ru(C₂H₄NO₂)₂(H₂O)₂] + 2 H₂O", "known_error": "Against 553 binding constants that were measured, or follow from measured constants, ωB97M-V's values with no outer waters were 9.3 powers of ten off on average (185% of their mean size), with a mean error of +9.3. The other methods' average misses were: PBE0-D3(BJ) 10.0, r²SCAN-D4 10.1, LC-ωPBE-D3(BJ) 10.4, CCSD(T) 9.1 (on 188). Between like-charged cases that differ only in the ion or the ligand, the 2741 changes were off by 121% of their measured mean size, and 93% of the 1754 of a power of ten or more had the right sign. Within one oxidation state, the 2708 changes were off by 120% of their measured mean size, and 93% of the 1736 of a power of ten or more had the right sign. The check of ωB97M-V, whose marks were 2 powers of ten, 50% and 85%, was missed. For the 172 with a ligand that we class, like this one, as binding by two donors, the mean error was +9.8, with a standard deviation of 4.6. For the 47 with this case's charges, the mean error was +7.4, with a standard deviation of 4.2. For the 20 with this ligand, the mean error was +7.0, with a standard deviation of 3.0. Too few have this ion to give an error for those.", "log₁₀ K of binding": {"ωB97M-V": 15.8, "PBE0-D3(BJ)": 16.6, "r²SCAN-D4": 17.6, "LC-ωPBE-D3(BJ)": 16.3, "CCSD(T)": 17.2}, "agreement": "The 5 methods agree in sign, and span 1.8, or 11% of ωB97M-V's value. They share the structures and the model of the water, whose errors aren't in that spread.", "in_another_continuum": {"ωB97M-V in C-PCM": 19.1}}], "free_energy's_parts_kJ_per_mol": {"ωB97M-V energy in a vacuum": -497.1, "ωB97M-V SMD solvation": 411.5, "B3LYP-D4 nuclear motion, with spin and symmetry": -4.4, "total with no outer waters": -89.9, "ωB97M-V change to the model with outer waters": 24.3, "total with 12 outer waters": -65.6}, "second_search": {"about": "The species were searched again, with twice the starts and other random numbers, and their outer waters once more. The record's other values are the first search's.", "equation": "[Ru(C₂H₄NO₂)(H₂O)₄]⁺ + C₂H₄NO₂⁻ ⇌ [Ru(C₂H₄NO₂)₂(H₂O)₂] + 2 H₂O", "ωB97M-V's log₁₀ K of binding": {"with 12 outer waters": 11.7, "with no outer waters": 15.7}, "ωB97M-V_free_energy_above_the_first_search's_form_with_no_outer_waters_kJ_per_mol": {"[Ru(C₂H₄NO₂)(H₂O)₄]⁺": 1.9, "C₂H₄NO₂⁻": -4.5, "[Ru(C₂H₄NO₂)₂(H₂O)₂]": -2.5}}, "species": [{"species": "[Ru(C₂H₄NO₂)(H₂O)₄]⁺", "spin": "singlet", "spins_tried": ["singlet"], "coordination_number": 6, "shape": "octahedral", "opposite_each_other": ["H₂O and H₂O", "H₂O and amine N of C₂H₄NO₂", "H₂O and carboxyl O of C₂H₄NO₂"], "bonds_to_the_centre": [{"donor": "carboxyl O of C₂H₄NO₂", "B3LYP-D4_lengths_Å": [2.077], "ωB97M-V_bond_orders": [0.37]}, {"donor": "amine N of C₂H₄NO₂", "B3LYP-D4_lengths_Å": [2.088], "ωB97M-V_bond_orders": [0.44]}, {"donor": "H₂O", "B3LYP-D4_lengths_Å": [2.144, 2.148, 2.175, 2.192], "ωB97M-V_bond_orders": [0.28, 0.28, 0.25, 0.23]}], "ωB97M-V_charges_e": {"Ru": 0.86, "C₂H₄NO₂": -0.49, "H₂O, on average": 0.16}, "most_positive_proton": {"on": "O", "ωB97M-V_charge_e": 0.434, "B3LYP-D4_bond_length_Å": 0.971}, "ωB97M-V_levels_eV": {"highest filled": -7.854, "lowest empty": 0.475}, "ωB97M-V_dipole_D": 19.16, "ωB97M-V_SMD_solvation_energy_kJ_per_mol": -419.3, "CCSD_T1_diagnostic": 0.016, "B3LYP-D4_zero_point_energy_kJ_per_mol": 451.0, "symmetry_number": 1, "searched": {"relaxations by the learned potential": 528, "constitutions ranked by DFT": 47, "forms that DFT began to relax": 8}, "other_forms": [{"form": "[Ru(C₂H₄NO₂)(H₂O)₅]⁺", "spin": "singlet", "shape": "octahedral", "donors": {"amine N of C₂H₄NO₂": 1, "H₂O": 5}, "free_energy_above_it_with_no_outer_waters_kJ_per_mol": {"ωB97M-V": 35.7, "PBE0-D3(BJ)": 36.9, "r²SCAN-D4": 36.1, "LC-ωPBE-D3(BJ)": 39.8}}], "its_clusters_with_outer_waters": [{"hydrogen_bonds_given_to_the_outer_waters": 9, "hydrogen_bonds_taken_from_them": 5, "ωB97M-V_charge_on_them_e": 0.31, "B3LYP-D4_bonds_to_the_centre_Å": {"carboxyl O of C₂H₄NO₂": [2.07], "amine N of C₂H₄NO₂": [2.103], "H₂O": [2.144, 2.168, 2.183, 2.209]}, "ωB97M-V_chemical_potential_less_that_with_no_outer_waters_kJ_per_mol": -25.9}]}, {"species": "C₂H₄NO₂⁻", "spin": "singlet", "most_positive_proton": {"on": "N", "ωB97M-V_charge_e": 0.298, "B3LYP-D4_bond_length_Å": 1.021}, "ωB97M-V_most_negative_donor's_charge_e": -0.8, "ωB97M-V_levels_eV": {"highest filled": -9.152, "lowest empty": 1.204}, "ωB97M-V_dipole_D": 8.14, "ωB97M-V_SMD_solvation_energy_kJ_per_mol": -314.9, "CCSD_T1_diagnostic": 0.0159, "B3LYP-D4_zero_point_energy_kJ_per_mol": 174.2, "symmetry_number": 1, "searched": {"relaxations by the learned potential": 132, "constitutions ranked by DFT": 1, "forms that DFT began to relax": 1}, "its_clusters_with_outer_waters": [{"hydrogen_bonds_given_to_the_outer_waters": 0, "hydrogen_bonds_taken_from_them": 6, "ωB97M-V_charge_on_them_e": -0.44, "ωB97M-V_chemical_potential_less_that_with_no_outer_waters_kJ_per_mol": -21.5}, {"hydrogen_bonds_given_to_the_outer_waters": 0, "hydrogen_bonds_taken_from_them": 6, "ωB97M-V_charge_on_them_e": -0.46, "ωB97M-V_chemical_potential_less_that_with_no_outer_waters_kJ_per_mol": -17.7}, {"hydrogen_bonds_given_to_the_outer_waters": 0, "hydrogen_bonds_taken_from_them": 5, "ωB97M-V_charge_on_them_e": -0.42, "ωB97M-V_chemical_potential_less_that_with_no_outer_waters_kJ_per_mol": -10.9}]}, {"species": "[Ru(C₂H₄NO₂)₂(H₂O)₂]", "spin": "singlet", "spins_tried": ["singlet"], "coordination_number": 6, "shape": "octahedral", "opposite_each_other": ["H₂O and amine N of C₂H₄NO₂", "H₂O and carboxyl O of C₂H₄NO₂", "amine N of C₂H₄NO₂ and carboxyl O of C₂H₄NO₂"], "bonds_to_the_centre": [{"donor": "amine N of C₂H₄NO₂", "B3LYP-D4_lengths_Å": [2.085, 2.118], "ωB97M-V_bond_orders": [0.43, 0.38]}, {"donor": "carboxyl O of C₂H₄NO₂", "B3LYP-D4_lengths_Å": [2.086, 2.128], "ωB97M-V_bond_orders": [0.36, 0.3]}, {"donor": "H₂O", "B3LYP-D4_lengths_Å": [2.18, 2.209], "ωB97M-V_bond_orders": [0.24, 0.22]}], "ωB97M-V_charges_e": {"Ru": 0.79, "C₂H₄NO₂, on average": -0.54, "H₂O, on average": 0.14}, "most_positive_proton": {"on": "O", "ωB97M-V_charge_e": 0.431, "B3LYP-D4_bond_length_Å": 0.97}, "ωB97M-V_levels_eV": {"highest filled": -7.423, "lowest empty": 0.643}, "ωB97M-V_dipole_D": 21.65, "ωB97M-V_SMD_solvation_energy_kJ_per_mol": -261.1, "CCSD_T1_diagnostic": 0.0171, "B3LYP-D4_zero_point_energy_kJ_per_mol": 504.3, "symmetry_number": 0.5, "searched": {"relaxations by the learned potential": 264, "constitutions ranked by DFT": 25, "forms that DFT began to relax": 9}, "B3LYP-D4_harmonic_wavenumbers_cm⁻¹": "47 59 82 96 105 109 123 132 140 157 176 180 213 257 295 326 354 356 360 459 475 495 513 518 524 588 591 618 632 671 690 747 755 914 916 948 952 1051 1052 1117 1131 1165 1169 1313 1314 1353 1354 1402 1403 1431 1434 1583 1592 1596 1601 1606 1614 3069 3070 3126 3128 3454 3469 3513 3526 3732 3747 3809 3819", "B3LYP-D4_atoms_Å": "Ru 0.000 0.000 0.000; N 0.979 -0.431 -1.789; C 2.436 -0.521 -1.529; C 2.733 -0.998 -0.107; O 1.804 -0.835 0.760; O 3.855 -1.477 0.152; H 0.814 0.256 -2.530; H 0.646 -1.324 -2.165; H 2.868 0.487 -1.618; H 2.945 -1.170 -2.256; N -1.685 0.939 -0.874; C -1.616 2.393 -0.593; C -0.179 2.866 -0.383; O 0.689 1.967 -0.096; O 0.082 4.083 -0.460; H -2.587 0.579 -0.553; H -1.681 0.790 -1.886; H -2.154 2.596 0.345; H -2.091 2.991 -1.384; O -0.738 -2.051 0.046; O -0.906 0.420 1.970; H -0.120 -2.634 0.518; H -1.585 -2.158 0.508; H -1.790 0.036 2.080; H -0.386 0.060 2.707", "its_clusters_with_outer_waters": [{"hydrogen_bonds_given_to_the_outer_waters": 7, "hydrogen_bonds_taken_from_them": 7, "ωB97M-V_charge_on_them_e": -0.11, "B3LYP-D4_bonds_to_the_centre_Å": {"carboxyl O of C₂H₄NO₂": [2.084, 2.13], "amine N of C₂H₄NO₂": [2.096, 2.112], "H₂O": [2.177, 2.198]}, "ωB97M-V_chemical_potential_less_that_with_no_outer_waters_kJ_per_mol": -36.4}], "the_first_cluster's_B3LYP-D4_atoms_Å": "Ru 0.000 0.000 0.000; N 1.373 -0.272 -1.560; C 2.734 -0.373 -0.993; C 2.712 -1.002 0.394; O 1.610 -0.938 1.033; O 3.756 -1.515 0.865; H 1.328 0.499 -2.238; H 1.166 -1.132 -2.079; H 3.145 0.641 -0.869; H 3.420 -0.933 -1.644; N -1.415 1.084 -1.134; C -1.405 2.491 -0.678; C -0.055 2.884 -0.098; O 0.720 1.937 0.265; O 0.235 4.100 0.022; H -2.367 0.714 -1.085; H -1.142 1.063 -2.120; H -2.137 2.610 0.135; H -1.681 3.194 -1.477; O -0.797 -2.002 -0.308; O -1.315 0.337 1.729; H -0.773 -2.531 0.528; H -1.760 -1.919 -0.529; H -1.972 -0.374 1.904; H -0.789 0.430 2.564; O 3.807 -2.799 3.308; H 4.022 -3.724 3.114; H 3.792 -2.351 2.426; O 2.142 2.108 2.612; H 2.111 3.086 2.697; H 1.721 1.974 1.733; O 1.113 -2.034 3.389; H 1.968 -2.456 3.622; H 1.331 -1.615 2.511; O -3.085 -1.748 2.122; H -3.654 -1.794 2.904; H -2.385 -2.436 2.238; O 6.123 -1.623 -0.517; H 6.402 -2.548 -0.450; H 5.256 -1.589 -0.044; O 0.540 1.993 -3.375; H 0.631 2.951 -3.158; H 0.767 1.931 -4.314; O -0.874 -3.331 2.089; H -0.826 -4.297 2.126; H -0.134 -2.988 2.657; O 0.251 0.594 3.951; H 0.959 1.163 3.561; H 0.625 -0.313 3.945; O 0.798 4.689 -2.663; H 0.105 5.236 -3.063; H 0.569 4.650 -1.708; O 1.730 4.871 2.212; H 1.250 4.618 1.385; H 2.526 5.333 1.907; O -3.449 -1.551 -0.593; H -3.538 -1.635 0.384; H -4.011 -2.248 -0.962; O 0.737 -3.264 -2.212; H 0.114 -2.893 -1.543; H 0.174 -3.541 -2.949"}], "run_times": ["a search by a learned potential (OrbMol-v2, with a cheap continuum), with single points by B3LYP-D4 in C-PCM water in PySCF, 3 runs (3 to 25 atoms): 18 to 417 s each on 8 vCPUs (AMD EPYC).", "relaxation of the likeliest forms by B3LYP-D4 in C-PCM water, in PySCF, 5 runs (22 to 25 atoms): 160 to 938 s each on 8 vCPUs (AMD EPYC).", "a search by a learned potential (OrbMol-v2, with a cheap continuum), with single points and forces by B3LYP-D4 in C-PCM water in PySCF, 2 runs (25 atoms): 576 to 598 s each on 8 vCPUs (AMD EPYC).", "relaxation of the likeliest forms by B3LYP-D4 in C-PCM water, in PySCF, 3 runs (3 to 9 atoms): 17 to 62 s each on 4 vCPUs (AMD EPYC).", "vibrations by B3LYP-D4 in C-PCM water, in PySCF, 3 runs (3 to 9 atoms): 5 to 80 s each on 4 vCPUs (AMD EPYC, Intel Xeon).", "def2-TZVPD single points in PySCF, in four functionals in SMD water, and in ωB97M-V also in C-PCM and a vacuum, 19 runs (3 to 25 atoms): 11 to 1,597 s each on 4 vCPUs (AMD EPYC, Intel Xeon).", "vibrations by B3LYP-D4 in C-PCM water, in PySCF, 9 runs (22 to 28 atoms): 457 to 1,188 s each on 16 vCPUs (AMD EPYC, Intel Xeon).", "a search of outer waters by a learned potential (OrbMol-v2, with a cheap continuum), 8 runs (45 to 61 atoms): 724 to 1,144 s each on 32 vCPUs (AMD EPYC, Intel Xeon).", "relaxation with outer waters by B3LYP-D4 in C-PCM water, in PySCF, 6 runs (45 to 58 atoms): 525 to 1,270 s each on 16 vCPUs (AMD EPYC).", "vibrations with outer waters by B3LYP-D4 in C-PCM water, in PySCF, 16 runs (45 to 61 atoms): 1,414 to 3,283 s each on 32 vCPUs (AMD EPYC, Intel Xeon).", "def2-TZVPD single points in PySCF, in three functionals in SMD water, 4 runs (58 to 61 atoms): 826 to 1,561 s each on 32 vCPUs (AMD EPYC, Intel Xeon).", "def2-TZVPD single points in PySCF, in three functionals in SMD water, 4 runs (45 atoms): 602 to 932 s each on 16 vCPUs (AMD EPYC).", "a search by a learned potential (OrbMol-v2, with a cheap continuum), with single points and forces by B3LYP-D4 in C-PCM water in PySCF, 3 runs (25 to 31 atoms): 515 to 1,514 s each on 16 vCPUs (AMD EPYC).", "relaxation of the likeliest forms by B3LYP-D4 in C-PCM water, in PySCF, 2 runs (31 atoms): 1,095 to 1,747 s each on 16 vCPUs (AMD EPYC).", "def2-TZVPD single points in PySCF, in four functionals in SMD water, and in ωB97M-V also in C-PCM and a vacuum, 3 runs (28 to 31 atoms): 853 to 996 s each on 8 vCPUs (AMD EPYC, Intel Xeon).", "relaxation with outer waters by B3LYP-D4 in C-PCM water, in PySCF, 2 runs (61 atoms): 742 to 1,124 s each on 32 vCPUs (AMD EPYC).", "a search by a learned potential (OrbMol-v2, with a cheap continuum), with single points by B3LYP-D4 in C-PCM water in PySCF (9 atoms): 56 s on 16 vCPUs (AMD EPYC)."]}